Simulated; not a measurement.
{"material": "amorphous Ge₃₀As₅Se₆₅", "nominal_atomic_percent": {"As": 5.0, "Ge": 30.0, "Se": 65.0}, "how_its_cells_were_made": "A learned potential (a NEP) cooled 6 melts of about 100 atoms (starting temperature 1200 K) at 0.7 K/ps, under 0.3 GPa, and another, PET-MAD, annealed them. VASP, in r²SCAN+rVV10 without spin, then relaxed each glass's atoms and volume at 0 K. The melts were cooled under a load, which was chosen to bring six trial glasses near their measured densities. So fast a quench leaves more disorder than a real glass has, and the composition may really crystallise or unmix.", "cell": "Number 4 of 6. One cell's values scatter about the glass's.", "atoms_in_the_cell": {"As": 6, "Ge": 30, "Se": 66}, "structure": {"method": "A learned potential's quench, last relaxed in r²SCAN+rVV10 by our DFT code.", "cubic_cell_side_angstrom": 14.577, "positions_angstrom": {"As": [[9.92, 9.2, 9.24], [12.38, 7.36, 10.93], [11.36, 3.01, 6.42], [0.71, 1.4, 3.91], [4.37, 12.78, 5.3], [8.16, 0.33, 3.45]], "Ge": [[5.0, 12.12, 8.57], [0.37, 10.23, 1.81], [4.21, 13.6, 11.9], [9.07, 7.83, 12.32], [1.06, 11.42, 12.06], [3.15, 1.54, 3.96], [3.49, 9.4, 1.19], [13.84, 3.64, 1.43], [1.27, 7.93, 10.58], [11.26, 9.55, 3.53], [3.02, 7.7, 4.23], [7.17, 1.14, 12.2], [0.74, 4.22, 10.72], [11.91, 12.08, 5.86], [6.48, 4.31, 10.22], [3.77, 5.61, 8.44], [13.98, 6.89, 2.92], [9.51, 9.37, 6.76], [8.24, 6.29, 0.35], [4.32, 4.21, 4.51], [12.98, 1.94, 12.74], [4.09, 12.51, 0.78], [7.55, 4.41, 2.71], [9.54, 12.34, 1.93], [8.64, 3.55, 8.09], [6.01, 9.75, 5.82], [14.42, 13.62, 6.39], [10.07, 0.31, 11.48], [12.09, 12.62, 13.27], [1.92, 13.62, 9.26]], "Se": [[0.81, 13.58, 4.18], [8.07, 0.3, 10.17], [13.4, 3.61, 7.57], [6.24, 11.54, 4.33], [1.01, 0.6, 7.73], [3.44, 0.55, 10.3], [3.94, 3.19, 2.41], [12.3, 8.19, 1.8], [11.73, 1.84, 10.73], [12.25, 3.66, 14.22], [0.56, 1.61, 1.53], [6.49, 5.09, 4.74], [12.59, 0.11, 14.26], [12.56, 11.53, 3.61], [9.48, 5.58, 13.04], [3.81, 2.48, 6.03], [5.68, 2.94, 11.98], [0.04, 12.88, 10.5], [4.67, 14.36, 3.5], [5.07, 10.46, 14.45], [1.47, 8.68, 0.23], [5.55, 11.96, 10.87], [11.41, 8.43, 5.63], [6.37, 4.86, 0.71], [8.86, 4.41, 10.27], [3.8, 8.93, 6.1], [0.74, 8.6, 4.01], [10.44, 14.09, 3.23], [8.9, 2.44, 2.5], [9.67, 11.77, 6.54], [13.83, 10.95, 13.54], [10.73, 11.31, 0.18], [12.23, 3.92, 3.16], [9.05, 10.22, 2.96], [7.92, 8.31, 10.3], [7.45, 13.42, 1.62], [2.72, 11.2, 2.57], [13.35, 5.37, 4.63], [9.93, 1.59, 7.75], [13.17, 4.68, 9.68], [5.07, 6.15, 10.52], [6.3, 3.28, 8.05], [2.61, 9.7, 11.53], [13.82, 9.1, 10.17], [9.15, 1.13, 13.51], [5.64, 14.43, 13.56], [10.87, 12.65, 11.25], [6.33, 10.22, 8.11], [0.59, 5.63, 1.29], [11.13, 8.99, 12.25], [11.08, 7.15, 8.91], [7.78, 8.49, 14.19], [4.5, 7.62, 2.41], [2.34, 3.63, 9.17], [2.7, 11.63, 8.24], [2.48, 5.58, 5.08], [2.36, 13.02, 13.37], [5.5, 13.96, 7.15], [12.23, 14.42, 6.11], [2.02, 7.36, 8.48], [13.89, 11.41, 7.07], [7.78, 8.21, 5.56], [9.27, 6.05, 2.46], [0.68, 2.28, 12.18], [1.08, 6.13, 12.14], [9.78, 4.84, 6.44]]}}, "density": {"method": "The volume that VASP's r²SCAN+rVV10 gave after the learned potential's quench.", "known_error": "It was about 4% under the measured density in 32 chalcogenide glasses and films.", "g_per_cm3": 4.2}, "thermal_conductivity": {"method": "Calculated by the harmonic theory of Allen and Feldman, in r²SCAN+rVV10 without spin, by our plane-wave PAW DFT code. That relaxed the cell's atoms again at its volume, to 0.003 eV/Å, and found its force constants by perturbation theory, at 300 eV and Γ. They were interpolated to 4×4×4 wavevectors, with the long-ranged forces of the Born charges. A mode's diffusivity sums its couplings to the others by the heat flux, and we gave that sum's delta function a Gaussian's standard deviation of 0.4 meV, which is four spacings of the lower half of the modes. The modes have Bose–Einstein statistics, and the structure is frozen at every temperature. Anharmonicity, the long free paths of sound waves, any electrons' heat and a film's interfaces are left out.", "known_error": "It usually reads low, and it failed its check on changes. For about 35 chalcogenide glasses and films at room temperature, it gave a median of about 0.75 of the measured value, and 0.6 to 1.15 for eight in ten. Most bulk selenides read about 0.7, as did Ge₂Sb₂Te₅, the best-measured film, while one laboratory's films and two Te-rich glasses mostly read high. It followed the changes among bulk Ge–Ga–Se glasses, but among like tellurides it did worse than assuming none. Other temperatures are unchecked, and many such glasses soften or crystallise below 600 K.", "at_300_k_w_per_m_k": 0.167, "along_x_y_and_z_at_300_k_w_per_m_k": [0.179, 0.17, 0.152], "by_temperature_w_per_m_k": {"100 K": 0.146, "150 K": 0.157, "200 K": 0.163, "250 K": 0.165, "300 K": 0.167, "400 K": 0.169, "500 K": 0.169, "600 K": 0.17}}, "dielectric_response": {"method": "Perturbation theory in r²SCAN+rVV10 by our DFT code, on one shifted k-point, with the ions' part from the harmonic modes at Γ. One soft mode can dominate that part in a cell.", "known_error": "These weren't checked against measurements, and defect levels in a quenched cell's gap can inflate them. In 99 chalcogenide cells the electronic constant was a median 6% above that of a method in VASP, and the static one 9%.", "electronic_dielectric_constant": 6.61, "static_dielectric_constant": 9.15, "mean_born_charges_e": {"As": 1.37, "Ge": 2.46, "Se": -1.24}}, "run_times": ["r²SCAN+rVV10 relaxation, perturbation theory with a field and Allen–Feldman sums in our DFT code (102 atoms): 1,411 s on 16 vCPUs (AMD EPYC)."]}